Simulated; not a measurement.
{"formula": "GdPd3As2", "space_group": "C2/m", "property": "Bader charges", "method": {"name": "r²SCAN, with Bader's analysis of the density", "program": "our DFT code", "known_error": "In our tests on over 100 crystals, our DFT code's and VASP's mean charges of an element differed by 0.01 e in the median, and by about 0.3 e at most, in perchlorates, where our DFT code's match a calculation with all the electrons."}, "notes": ["Sites are numbered by element in the order of the structure's list, and are given only where an element's atoms differ by 0.05 e or more.", "A Bader charge is not an oxidation state: in a salt it's usually smaller, and in an alloy it also counts how the atoms share the space.", "Our own script averages the atoms' charges, and gives any maximum of the density on a bond between two like atoms of a non-metal or metalloid to those atoms.", "Electrons between the atoms, as in an electride, count as an atom's unless the density has a maximum there.", "The remaining notes are on the crystal's structure and ground state.", "r²SCAN can choose the wrong magnetic order in a metal."], "caution": "The crystal's structure or ground state is in some doubt; see the notes after the results.", "values": {"mean_charges_e": {"Gd": 1.7, "Pd": -0.3, "As": -0.4}, "charges_of_unlike_sites_e": {"Pd1": -0.3, "Pd2": -0.27, "Pd3": -0.3, "Pd4": -0.34, "Pd5": -0.3, "As1": -0.34, "As2": -0.23, "As3": -0.62}, "mean_basin_volumes_Å3": {"Gd": 17.6, "Pd": 17.6, "As": 18.4}}, "structure": {"cell": {"a": 16.642, "b": 4.057, "c": 10.012, "beta": 107.69}, "sites": [["Gd", "2a", 0, 0, 0], ["Gd", "4i", 0.1531, 0, 0.7002], ["Pd", "2d", 0, 0.5, 0.5], ["Pd", "4i", 0.0428, 0, 0.3309], ["Pd", "4i", 0.2225, 0, 0.3895], ["Pd", "4i", 0.3198, 0, 0.0337], ["Pd", "4i", 0.3778, 0, 0.8013], ["As", "4i", 0.1995, 0, 0.132], ["As", "4i", 0.364, 0, 0.5453], ["As", "4i", 0.4601, 0, 0.2116]], "relaxed_in": "r²SCAN", "starting_structure": "a calculated one from the Materials Project"}, "ground_state": {"method": "r²SCAN", "program": "our DFT code", "energy_above_hull_meV_per_atom": 0, "magnetic_order": "antiferromagnetic", "kind_of_order_is_decided_in_this_method": false}, "notes_on_the_results": {"notes": ["The remaining notes are on the crystal's structure and ground state.", "The magnetic order is undecided, since the lowest states are too close to rank with confidence."]}, "run_times": {"this_property": ["Our DFT code, r²SCAN single point with Bader charges (36 atoms, 144 k-points, spin-polarised): 14 min on 16 vCPUs (AMD EPYC)."]}}